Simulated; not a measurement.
{"formula": "EuGdAgTe3", "space_group": "P2_1/m", "property": "Mössbauer parameters", "of": {"nucleus": "155Gd"}, "method": {"name": "r²SCAN+rVV10", "program": "dft", "known_error": "In our tests its isomer shifts missed 17 measured ones by 0.02 mm/s on average, of a range of 0.7."}, "notes": ["The parameters are for atoms at rest. Velocities are for the γ ray of 86.5 keV. The coupling is eQVzz, for the ground level's tabulated quadrupole moment Q of +1270 mb (Stone, IAEA, INDC(NDS)-0833, 2021).", "The isomer shift is against a source in SmPd₃, from the density at the nucleus by a straight line that is fitted to the measured shifts of 17 sites. Thirteen of those sites are in closely related silicides, and none is in an oxide. In our tests on three metals, Vzz was 0.4 to 1.6 times the measured one.", "Spin–orbit coupling is left out, which can move the gradients at and beside Eu, Gd and Te. In our tests it moved some heavy elements' by next to nothing, and Bi's in Bi₂Se₃ by over half.", "The gradients are those of the magnetic state, whose order, uneven filling of the orbitals or slight distortion can give a site a gradient or an asymmetry that the structure's symmetry forbids.", "The remaining notes are on the crystal's structure and ground state.", "r²SCAN can make the volume of a compound of divalent Eu 5% too small."], "caution": "The crystal's structure or ground state is in some doubt; see the notes after the results.", "values": {"sites": {"Gd": {"isomer_shift_mm_per_s": 0.55, "quadrupole_coupling_mm_per_s": -1.39, "Vzz_1e21_V_per_m2": -3.17, "asymmetry": 0.47, "Vzz_axis": "at 29° to its shortest bond (to Te)"}}}, "structure": {"cell": {"a": 8.833, "b": 4.377, "c": 9.845, "beta": 103.64}, "sites": [["Ag", "2e", 0.0824, 0.25, 0.0808], ["Eu", "2e", 0.1926, 0.25, 0.7477], ["Gd", "2e", 0.677, 0.25, 0.6679], ["Te", "2e", 0.0883, 0.25, 0.3692], ["Te", "2e", 0.5717, 0.25, 0.3409], ["Te", "2e", 0.7399, 0.25, 0.9884]], "relaxed_in": "r²SCAN+rVV10", "starting_structure": "a calculated one from the Open Quantum Materials Database"}, "ground_state": {"method": "r²SCAN+rVV10", "program": "dft", "energy_above_hull_meV_per_atom": 0, "magnetic_order": "ferromagnetic", "kind_of_order_is_decided_in_this_method": false}, "notes_on_the_results": {"notes": ["No hyperfine field is given, since in our tests at Eu and Gd its contact part was 3 to 8 times the whole measured field.", "The remaining notes are on the crystal's structure and ground state.", "The crystal's relaxation moved far from the starting structure.", "The magnetic order is undecided, since the lowest states are too close to rank with confidence.", "r²SCAN puts europium's filled 4f states too high, which often closes a gap, and then makes its magnetic order unreliable. In that functional the crystal's electrons nearly fill whole bands, so the real one may well be a semiconductor.", "Spin–orbit coupling takes the ground state's density of states at the Fermi level from 0.15 to 0.00 per eV per atom.", "r²SCAN+rVV10 can choose the wrong magnetic order in a metal."]}, "run_times": {"this_property": ["r²SCAN+rVV10 single point with electric field gradients, 2 runs (12 atoms, spin-polarised): 2.6 min (240 k-points) and 4.8 min (540 k-points) on 16 vCPUs (Intel Xeon)."]}}